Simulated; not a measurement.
{"material": "amorphous Hf₅₅Nb₄₀Zr₅ oxide", "family": "amorphous high-κ oxides", "design": {"base": "Hf", "second": "Zr", "second_percent": 5, "third": "Nb", "third_percent": 40, "fourth": null, "fourth_percent": 0, "nitrogen": 0}, "nominal_atomic_percent": {"Hf": 17.19, "Nb": 12.5, "O": 68.75, "Zr": 1.56}, "method": "One cell of this glass, which learned potentials quenched from the melt and DFT then relaxed. One cell's values scatter about the glass's. Springs kept the hot anions from pairing. So fast a quench leaves more disorder than a real glass has, and the composition may really crystallise or unmix. VASP then calculated the cells in r²SCAN+rVV10 at one k-point, without spin. A cell counts as relaxed if no force is over 0.15 eV/Å. A learned potential proposes how the ions follow a strain or a field, and directions in which it slides are pinned. That can leave one cell's modulus a fifth too high. The moduli are Voigt's averages, an upper bound. Neighbours are counted within 1.32 times the cation's usual distance to its three nearest anions, and their means are over the cations. The mean bond length averages each kind of bond's median. The formation energy is from the elements' crystals and molecules, whose runs had their own cutoff and k-meshes, with no correction. The electrons' responses are plain r²SCAN's. The spectrum is of independent electrons on a finer mesh, with the empty bands raised by HSE06's shift. Tauc's line is fitted where α is 30,000 to 200,000 per cm, and no gap is given where it ends well below the cells' lowest transitions. The index is at 633 nm, from ε∞ in a finite field, with that spectrum's dispersion.", "check_against_measurements": {"summary": "Against measurements on dense films and bulk glasses of oxides and oxynitrides, this method's mean error, and its root-mean-square error in a change, were: density 1% low and 5% (45 cases); Young's modulus 18% low and 21% (29 cases); index 1% high and 3% (34 cases); dielectric constant κ 3% low and 37% (76 cases); Tauc gap 13% low and 23% (31 cases, and 1 with no value). Over amorphous materials of all sorts, they were 1% high and 2% for 50 bond lengths, and 1% high and 13% for 53 coordination numbers. No formation energy or thermal conductivity was compared.", "properties": {"density": {"bar": "met", "least_change_taken_as_resolved": "12%"}, "Young's modulus": {"bar": "missed, with an error in a change of 21% (23% among films), against a bar of 11% and 64% for predicting no change", "least_change_taken_as_resolved": "26%"}, "refractive index": {"bar": "missed, with an error in a change of 4.1% among films, against a bar of 3.5% and 19% for predicting no change", "least_change_taken_as_resolved": "7%"}, "dielectric constant κ": {"bar": "missed, with an error in a change of 37% (45% among films), against a bar of 15% and 90% for predicting no change", "least_change_taken_as_resolved": "57%"}, "Tauc gap": {"bar": "missed, with an error in a change of 23%, against a bar of 9% and 39% for predicting no change", "least_change_taken_as_resolved": "26%"}, "mean bond length": {"bar": "missed, with an error in a change of 2.7% among films, against a bar of 2% and 22% for predicting no change", "least_change_taken_as_resolved": "4%"}, "mean coordination number": {"bar": "missed, with an error in a change of 13% (15% among films), against a bar of 10% and 69% for predicting no change", "least_change_taken_as_resolved": "17%"}}}, "atoms_in_the_cell": {"Hf": 17, "Nb": 12, "O": 68, "Zr": 2}, "density_g_per_cm3": 7.427, "youngs_modulus_gpa": 146.985, "mean_coordination": 6.29, "mean_bond_length_angstrom": 2.069, "formation_energy_ev_per_atom": -3.38, "bulk_modulus_gpa": 126.418, "shear_modulus_gpa": 56.264, "failures": [], "structure_from_the_learned_potential": {"cubic_cell_side_angstrom": 10.665, "positions_angstrom": {"Hf": [[8.248, 9.168, 0.376], [6.983, 3.727, 4.415], [4.277, 2.785, 1.689], [9.325, 6.466, 2.624], [7.342, 3.699, 7.856], [0.8, 9.265, 1.383], [4.417, 4.89, 10.057], [1.218, 0.925, 6.832], [1.594, 1.739, 3.057], [2.757, 6.263, 6.921], [7.287, 9.017, 3.553], [5.5, 6.421, 2.228], [4.658, 10.078, 1.546], [7.267, 9.533, 6.825], [2.389, 1.504, 9.888], [7.453, 1.434, 1.862], [5.897, 0.613, 9.419]], "Nb": [[3.067, 8.173, 3.78], [10.124, 5.025, 5.708], [9.164, 1.464, 5.238], [9.958, 3.816, 1.04], [4.088, 2.754, 6.766], [2.334, 8.967, 9.243], [8.941, 7.074, 8.078], [5.781, 7.693, 9.191], [4.656, 0.631, 4.648], [5.83, 6.494, 5.938], [0.162, 8.231, 5.059], [9.269, 0.96, 9.006]], "O": [[0.543, 9.751, 5.881], [0.438, 3.407, 2.558], [1.623, 10.322, 10.488], [0.403, 1.334, 4.779], [6.176, 2.844, 2.746], [5.129, 8.401, 2.875], [0.255, 5.881, 4.013], [8.192, 10.4, 5.108], [6.062, 9.299, 0.286], [3.769, 4.486, 6.422], [5.977, 0.046, 3.228], [5.826, 9.472, 8.374], [2.951, 3.526, 3.156], [9.759, 10.051, 10.1], [7.662, 0.582, 10.452], [7.381, 7.373, 2.282], [10.05, 6.595, 9.394], [2.624, 2.274, 7.895], [5.965, 5.587, 4.023], [4.754, 6.694, 7.756], [7.708, 7.669, 9.725], [0.243, 4.055, 10.148], [1.707, 7.513, 8.161], [8.411, 2.168, 3.632], [5.515, 2.238, 7.995], [4.171, 7.065, 5.378], [5.388, 6.669, 0.113], [6.167, 4.669, 9.084], [6.983, 7.317, 7.468], [7.575, 0.49, 8.017], [2.983, 1.47, 5.593], [6.717, 8.082, 5.249], [5.638, 10.531, 5.952], [0.545, 0.302, 2.312], [2.24, 2.083, 1.086], [3.95, 8.269, 9.62], [9.72, 8.146, 1.371], [2.605, 5.176, 0.731], [0.514, 1.414, 8.899], [4.032, 2.942, 10.266], [8.57, 5.069, 4.331], [5.209, 2.448, 5.131], [8.773, 5.16, 7.336], [1.487, 7.836, 0.017], [10.033, 7.035, 6.358], [1.162, 5.127, 6.495], [1.937, 7.468, 5.347], [9.792, 0.89, 7.047], [3.453, 9.75, 4.665], [6.386, 4.695, 6.266], [5.592, 1.262, 0.884], [5.038, 4.626, 1.381], [9.192, 8.137, 3.988], [8.179, 10.214, 2.158], [2.811, 5.289, 8.846], [3.451, 6.453, 2.914], [3.683, 1.003, 2.828], [9.104, 2.181, 0.997], [0.243, 5.774, 1.445], [9.014, 8.899, 7.643], [8.597, 2.719, 9.062], [10.126, 3.237, 5.834], [1.128, 8.324, 3.271], [3.972, 0.186, 10.024], [7.74, 2.584, 6.048], [2.92, 9.156, 1.955], [2.279, 10.249, 7.836], [8.515, 4.915, 1.53]], "Zr": [[1.861, 5.128, 2.619], [1.238, 5.911, 10.018]]}}, "structure_relaxed_by_dft": {"cubic_cell_side_angstrom": 10.661, "positions_angstrom": {"Hf": [[8.238, 9.158, 0.384], [6.967, 3.719, 4.413], [4.282, 2.783, 1.681], [9.317, 6.466, 2.6], [7.341, 3.687, 7.864], [0.806, 9.263, 1.387], [4.413, 4.889, 10.052], [1.214, 0.941, 6.824], [1.605, 1.748, 3.07], [2.743, 6.272, 6.915], [7.283, 9.021, 3.562], [5.488, 6.418, 2.219], [4.652, 10.071, 1.545], [7.278, 9.524, 6.823], [2.384, 1.52, 9.882], [7.451, 1.422, 1.867], [5.897, 0.59, 9.432]], "Nb": [[3.073, 8.174, 3.788], [10.11, 5.027, 5.698], [9.159, 1.472, 5.248], [9.958, 3.805, 1.029], [4.098, 2.768, 6.767], [2.337, 8.987, 9.247], [8.937, 7.056, 8.081], [5.776, 7.684, 9.177], [4.652, 0.634, 4.642], [5.823, 6.48, 5.935], [0.148, 8.229, 5.051], [9.263, 0.963, 9.017]], "O": [[0.538, 9.76, 5.862], [0.446, 3.403, 2.554], [1.613, 10.332, 10.486], [0.413, 1.356, 4.785], [6.168, 2.838, 2.74], [5.123, 8.409, 2.879], [0.24, 5.893, 3.999], [8.192, 10.384, 5.108], [6.059, 9.321, 0.264], [3.785, 4.505, 6.429], [5.977, 0.055, 3.226], [5.837, 9.458, 8.364], [2.961, 3.525, 3.155], [9.746, 10.04, 10.087], [7.659, 0.588, 10.469], [7.37, 7.382, 2.267], [10.045, 6.579, 9.402], [2.627, 2.272, 7.882], [5.956, 5.572, 4.017], [4.757, 6.683, 7.743], [7.706, 7.665, 9.722], [0.283, 4.031, 10.146], [1.712, 7.514, 8.171], [8.399, 2.159, 3.632], [5.525, 2.24, 8.0], [4.174, 7.089, 5.365], [5.369, 6.685, 0.124], [6.175, 4.695, 9.078], [6.986, 7.299, 7.465], [7.571, 0.482, 8.031], [2.984, 1.485, 5.59], [6.719, 8.06, 5.248], [5.648, 10.528, 5.944], [0.561, 0.307, 2.317], [2.252, 2.084, 1.092], [3.959, 8.268, 9.602], [9.72, 8.138, 1.365], [2.622, 5.176, 0.734], [0.508, 1.427, 8.888], [4.031, 2.939, 10.25], [8.559, 5.061, 4.342], [5.2, 2.458, 5.129], [8.775, 5.148, 7.347], [1.496, 7.841, 0.027], [10.012, 7.022, 6.349], [1.163, 5.131, 6.477], [1.93, 7.469, 5.345], [9.775, 0.881, 7.05], [3.433, 9.762, 4.663], [6.388, 4.679, 6.272], [5.578, 1.25, 0.882], [5.051, 4.62, 1.373], [9.179, 8.125, 3.979], [8.174, 10.201, 2.16], [2.816, 5.295, 8.839], [3.454, 6.456, 2.907], [3.682, 0.995, 2.827], [9.131, 2.156, 1.006], [0.241, 5.762, 1.433], [9.021, 8.885, 7.632], [8.592, 2.73, 9.089], [10.111, 3.23, 5.836], [1.128, 8.317, 3.273], [3.953, 0.179, 10.005], [7.731, 2.571, 6.053], [2.916, 9.152, 1.955], [2.256, 10.247, 7.83], [8.508, 4.901, 1.531]], "Zr": [[1.861, 5.127, 2.617], [1.24, 5.913, 10.021]]}}, "run_times": ["melt and quench on the learned potential PET-MAD-S 1.6 (with VASP's single points, to correct its pressure), 6 runs (96 to 103 atoms): 6,189 to 7,467 s each on 4 vCPUs (AMD EPYC).", "r²SCAN+rVV10 relaxation in VASP, 6 runs (96 to 103 atoms): 361 to 1,693 s each on 16 vCPUs (AMD EPYC, Intel Xeon).", "r²SCAN response to a field in VASP, 4 runs (96 to 103 atoms): 2,365 to 3,144 s each on 16 vCPUs (AMD EPYC).", "r²SCAN response to a field in VASP (again, by damped steps, as the Born charges had missed their sum rule) (99 atoms): 2,272 s on 16 vCPUs (Intel Xeon).", "r²SCAN+rVV10 force constants in VASP, 4 runs (96 to 103 atoms): 506 to 964 s each on 16 vCPUs (AMD EPYC, Intel Xeon).", "r²SCAN+rVV10 elastic constants in VASP, 6 runs (96 to 103 atoms): 1,247 to 2,932 s each on 16 vCPUs (AMD EPYC, Intel Xeon).", "HSE06 levels in VASP, 4 runs (96 to 103 atoms): 175 to 349 s each on 16 vCPUs (AMD EPYC, Intel Xeon).", "r²SCAN optical spectrum in VASP, 4 runs (96 to 103 atoms): 988 to 1,386 s each on 16 vCPUs (AMD EPYC, Intel Xeon)."]}